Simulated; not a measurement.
{"formula": "Ba3Rh2Zn4", "space_group": "C2/m", "property": "Bader charges", "method": {"name": "r²SCAN, with Bader's analysis of the density", "program": "our DFT code", "known_error": "In our tests on over 100 crystals, our DFT code's and VASP's mean charges of an element differed by 0.01 e in the median, and by about 0.3 e at most, in perchlorates, where our DFT code's match a calculation with all the electrons."}, "notes": ["Sites are numbered by element in the order of the structure's list, and are given only where an element's atoms differ by 0.05 e or more.", "A Bader charge is not an oxidation state: in a salt it's usually smaller, and in an alloy it also counts how the atoms share the space.", "Our own script averages the atoms' charges, and gives any maximum of the density on a bond between two like atoms of a non-metal or metalloid to those atoms.", "Electrons between the atoms, as in an electride, count as an atom's unless the density has a maximum there."], "structure": {"cell": {"a": 12.172, "b": 4.385, "c": 9.018, "beta": 99.08}, "sites": [["Ba", "2a", 0, 0, 0], ["Ba", "4i", 0.3286, 0, 0.345], ["Rh", "4i", 0.3873, 0, 0.7224], ["Zn", "4i", 0.0544, 0, 0.3761], ["Zn", "4i", 0.2808, 0, 0.9343]], "relaxed_in": "r²SCAN", "starting_structure": "a calculated one from the Alexandria database"}, "values": {"mean_charges_e": {"Ba": 1.19, "Rh": -1.18, "Zn": -0.3}, "charges_of_unlike_sites_e": {"Zn1": -0.25, "Zn2": -0.35}, "mean_basin_volumes_Å3": {"Ba": 28.3, "Rh": 29.7, "Zn": 23.3}}, "ground_state": {"method": "r²SCAN", "program": "our DFT code", "energy_above_hull_meV_per_atom": 77, "magnetic_order": "none"}, "run_times": {"this_property": ["Our DFT code, r²SCAN single point with Bader charges (9 atoms, 384 k-points): 14 s on 16 vCPUs (AMD EPYC)."]}}